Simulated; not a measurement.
{"formula": "CaPd3In5", "space_group": "Cmcm", "property": "relaxed structure and formation energy", "method": {"name": "r²SCAN", "program": "dft", "known_error": "On alloys and other crystals with few anions or none in our tests, it missed measured formation enthalpies by 0.05 eV per atom and volumes by 1.5% on average. Its competing phases and elements may have used any of our builds. Put on one zero, their energies agreed within 0.13 meV per atom in nine of ten, but about one magnetic run in fifty ended in another state."}, "notes": ["The hull is built from a list of measured and predicted phases of these elements, in the same method. Most of those were relaxed by a learned potential and then loosely by DFT, which in a few left the potential's cell as it was.", "In our tests the cohesive energies of 22 transition metals missed by 0.4 eV per atom on average, and a compound carries its elements' errors in proportion.", "The states at the Fermi level are averaged over about 0.1 eV.", "A label such as Pd1 counts that element's sites, in the structure's order.", "The formation energy is relative to fcc Ca, fcc Pd (ferromagnetic in r²SCAN, unlike the real metal; the moments lower that metal by about 10 meV per Pd atom) and tetragonal In.", "Our list of phases has no other structure of this formula, so none was compared."], "caution": "Some of these results are doubtful; see the notes after them.", "values": {"formation_energy_eV_per_atom": -0.458, "energy_above_hull_meV_per_atom": 169, "cohesive_energy_eV_per_atom": 3.39, "band_gap_eV": 0.0, "states_at_fermi_level_per_eV_per_atom": 0.35, "unenhanced_sommerfeld_coefficient_mJ_per_K2_per_mol_of_atoms": 0.82, "density_g_per_cm3": 7.48, "volume_Å3_per_atom": 23.03, "magnetic_order": "none", "dimensions_of_bonding": 3, "is_polar": false, "nearest_neighbours_Å": {"Pd–In": 2.64, "Ca–Pd": 3.31}, "neighbours": {"Ca": "6 Pd (2 at 3.31 and 4 at 3.64 Å), 12 In at 3.76 to 4.22 Å and 2 Ca at 4.25 Å", "Pd1": "6 In (2 at 2.70 and 4 at 2.82 Å) and 2 Ca at 3.31 Å", "Pd2": "7 In at 2.64 to 2.99 Å, 1 Pd at 3.25 Å and 2 Ca at 3.64 Å", "In1": "4 Pd at 2.68 Å and 6 In (2 at 3.04 and 4 at 3.10 Å)", "In2": "4 Pd (1 at 2.64, 1 at 2.70 and 2 at 2.99 Å), 5 In (3 at 3.04 and 2 at 3.17 Å) and 2 Ca at 3.76 Å", "In3": "4 Pd (1 at 2.75 and 3 at 2.82 Å) and 5 In (1 at 2.78, 2 at 3.10 and 2 at 3.17 Å)"}, "lowest_mixture_of_other_formulas": [{"formula": "Pd2In3", "space_group": "P-3m1", "share_of_atoms": 0.556, "formation_energy_eV_per_atom": -0.556, "structure_is_from": "the Materials Project"}, {"formula": "CaPdIn2", "space_group": "Cmcm", "share_of_atoms": 0.444, "formation_energy_eV_per_atom": -0.715, "structure_is_from": "the Materials Project"}], "energy_above_that_mixture_meV_per_atom": 169}, "structure": {"cell": {"a": 4.247, "b": 14.028, "c": 13.913}, "sites": [["Ca", "4c", 0, 0.1697, 0.25], ["Pd", "4c", 0, 0.8504, 0.25], ["Pd", "8f", 0, 0.3941, 0.5476], ["In", "4a", 0, 0, 0], ["In", "8f", 0, 0.2069, 0.5649], ["In", "8f", 0, 0.4381, 0.1501]], "relaxed_in": "r²SCAN", "before_relaxation": {"source": "a guess, made by putting other elements into a known structure and scaling its cell", "space_group": "Cmcm", "cell": {"a": 4.467, "b": 13.856, "c": 13.735}, "sites": [["Ca", "4c", 0, 0.1654, 0.25], ["Pd", "4c", 0, 0.8827, 0.25], ["Pd", "8f", 0, 0.3907, 0.5358], ["In", "4a", 0, 0, 0], ["In", "8f", 0, 0.1995, 0.5605], ["In", "8f", 0, 0.4428, 0.149]]}}, "notes_on_the_results": {"notes": ["DFT reaches this structure both by itself and after a learned potential has taken the relaxation's first steps. No distortion of lower symmetry was looked for, except any that an order of spins or orbitals brings, so the crystal may be unstable against one.", "The crystal's relaxation moved far from the starting structure.", "No lower state came from starting with parallel spins."]}, "run_times": {"relaxation_and_ground_state": ["The learned potential PET-MAD, first guess at the structure, which DFT may not use (18 atoms): 14 s on 4 vCPUs (AMD EPYC).", "r²SCAN single point, 3 runs (18 atoms): from 34 s (80 k-points, light settings) to 41 s (24 k-points, spin-polarised) on 4 vCPUs (Intel Xeon), summing to 1.9 min.", "r²SCAN single point, 3 runs (18 atoms): from 18 s (80 k-points, spin-polarised, light settings) to 23 s (240 k-points) on 16 vCPUs (Intel Xeon), summing to 60 s.", "r²SCAN relaxation, 3 runs (18 atoms): from 24 s (40 k-points, 6 steps) to 39 s (240 k-points, 5 steps) on 16 vCPUs (Intel Xeon), summing to 1.7 min.", "r²SCAN single point with band energies (18 atoms, 108 k-points, bands at 130 k-points): 61 s on 16 vCPUs (Intel Xeon).", "Together these used 68 vCPU-minutes."]}}